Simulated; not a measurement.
{"material": "amorphous Al₆₈La₃₂ oxide", "family": "optical oxide films and glasses", "design": {"base": "Al", "second": "La", "second_percent": 32, "third": null, "third_percent": 0, "fourth": null, "fourth_percent": 0}, "nominal_atomic_percent": {"Al": 27.2, "La": 12.8, "O": 60.0}, "method": "One cell of this glass, which learned potentials quenched from the melt and DFT then relaxed. One cell's values scatter about the glass's. Springs kept the hot anions from pairing. So fast a quench leaves more disorder than a real glass has, and the composition may really crystallise or unmix. VASP then calculated the cells in r²SCAN+rVV10 at one k-point, without spin. A cell counts as relaxed if no force is over 0.15 eV/Å. A learned potential proposes how the ions follow a strain or a field, and directions in which it slides are pinned. That can leave one cell's modulus a fifth too high. The moduli are Voigt's averages, an upper bound. Neighbours are counted within 1.32 times the cation's usual distance to its three nearest anions, and their means are over the cations. The mean bond length averages each kind of bond's median. The formation energy is from the elements' crystals and molecules, whose runs had their own cutoff and k-meshes, with no correction. The electrons' responses are plain r²SCAN's. The spectrum is of independent electrons on a finer mesh, with the empty bands raised by HSE06's shift. Tauc's line is fitted where α is 30,000 to 200,000 per cm, and no gap is given where it ends well below the cells' lowest transitions. The index is at 633 nm, from ε∞ in a finite field, with that spectrum's dispersion.", "check_against_measurements": {"summary": "Against measurements on dense films and bulk glasses of oxides and oxynitrides, this method's mean error, and its root-mean-square error in a change, were: density 1% low and 5% (45 cases); Young's modulus 18% low and 21% (29 cases); index 1% high and 3% (34 cases); dielectric constant κ 3% low and 37% (76 cases); Tauc gap 13% low and 23% (31 cases, and 1 with no value). Over amorphous materials of all sorts, they were 1% high and 2% for 50 bond lengths, and 1% high and 13% for 53 coordination numbers. No formation energy or thermal conductivity was compared.", "properties": {"density": {"bar": "met", "least_change_taken_as_resolved": "12%"}, "Young's modulus": {"bar": "missed, with an error in a change of 21% (23% among films), against a bar of 11% and 64% for predicting no change", "least_change_taken_as_resolved": "26%"}, "refractive index": {"bar": "missed, with an error in a change of 4.1% among films, against a bar of 3.5% and 19% for predicting no change", "least_change_taken_as_resolved": "7%"}, "dielectric constant κ": {"bar": "missed, with an error in a change of 37% (45% among films), against a bar of 15% and 90% for predicting no change", "least_change_taken_as_resolved": "57%"}, "Tauc gap": {"bar": "missed, with an error in a change of 23%, against a bar of 9% and 39% for predicting no change", "least_change_taken_as_resolved": "26%"}, "mean bond length": {"bar": "missed, with an error in a change of 2.7% among films, against a bar of 2% and 22% for predicting no change", "least_change_taken_as_resolved": "4%"}, "mean coordination number": {"bar": "missed, with an error in a change of 13% (15% among films), against a bar of 10% and 69% for predicting no change", "least_change_taken_as_resolved": "17%"}}}, "atoms_in_the_cell": {"Al": 28, "La": 12, "O": 60}, "density_g_per_cm3": 4.383, "mean_coordination": 5.175, "mean_bond_length_angstrom": 2.086, "formation_energy_ev_per_atom": -3.383, "static_dielectric_constant": 13.712, "refractive_index": 1.819, "tauc_gap_ev": 5.734, "electronic_dielectric_constant": 3.243, "hse06_gap_between_levels_at_gamma_ev": 5.138, "failures": ["It gave no elastic constants. They came out unstable, which this method's noise can cause."], "structure_from_the_learned_potential": {"cubic_cell_side_angstrom": 10.874, "positions_angstrom": {"Al": [[9.802, 10.155, 2.084], [6.73, 1.095, 6.631], [8.577, 3.582, 5.329], [0.906, 2.994, 6.222], [2.201, 3.196, 1.575], [10.682, 5.556, 6.408], [3.641, 8.64, 9.146], [4.811, 2.36, 2.802], [10.281, 2.793, 0.323], [7.829, 1.118, 0.717], [10.381, 7.927, 4.573], [7.384, 9.1, 0.452], [1.113, 5.082, 3.76], [4.084, 10.227, 6.688], [3.5, 4.561, 7.297], [5.66, 0.26, 9.383], [3.651, 1.896, 5.735], [8.657, 9.728, 5.826], [7.911, 6.612, 5.258], [0.854, 8.673, 10.272], [3.294, 8.958, 1.162], [10.443, 6.993, 1.928], [7.627, 1.082, 3.75], [10.614, 2.189, 3.314], [2.127, 7.362, 6.609], [2.676, 6.14, 1.651], [5.494, 7.165, 0.188], [6.695, 4.294, 7.312]], "La": [[5.898, 7.711, 7.307], [0.701, 10.813, 6.97], [5.099, 3.683, 10.524], [4.689, 5.146, 4.447], [1.346, 5.507, 9.743], [9.083, 2.403, 8.406], [9.0, 9.682, 9.023], [5.957, 9.088, 3.692], [7.755, 4.487, 2.082], [2.413, 0.738, 10.423], [8.472, 6.048, 9.808], [1.699, 10.065, 3.73]], "O": [[6.374, 5.649, 0.258], [6.149, 6.911, 4.786], [9.311, 1.386, 10.601], [0.511, 1.844, 4.949], [9.69, 3.017, 1.926], [2.89, 4.625, 0.823], [1.577, 9.457, 0.909], [2.688, 3.107, 6.596], [3.302, 4.526, 8.998], [3.898, 7.262, 1.149], [7.337, 8.122, 9.869], [8.304, 8.339, 4.509], [4.865, 9.91, 8.31], [3.914, 9.74, 10.595], [9.317, 0.228, 7.158], [2.217, 7.74, 9.714], [10.029, 4.098, 10.017], [9.769, 4.013, 6.58], [0.67, 10.188, 9.299], [4.966, 9.166, 5.667], [7.968, 4.956, 4.458], [2.858, 8.849, 7.409], [7.382, 2.805, 6.411], [8.84, 2.316, 4.15], [1.143, 2.539, 0.32], [10.339, 9.672, 5.233], [2.793, 0.281, 5.772], [6.237, 8.288, 1.427], [6.964, 2.601, 0.775], [0.06, 0.549, 2.584], [7.009, 0.81, 8.331], [3.672, 9.525, 2.769], [9.029, 6.304, 1.193], [0.5, 2.137, 7.741], [2.668, 5.785, 3.35], [9.658, 6.784, 5.81], [5.444, 4.006, 2.526], [1.324, 7.983, 5.15], [0.96, 4.639, 5.427], [7.405, 5.868, 6.945], [10.687, 6.233, 3.506], [7.137, 3.982, 8.941], [5.002, 1.027, 6.469], [7.453, 0.116, 5.25], [3.424, 6.162, 6.477], [0.931, 6.299, 7.514], [4.838, 7.356, 9.409], [1.075, 6.618, 1.101], [3.527, 2.034, 1.582], [6.822, 10.724, 10.77], [10.333, 7.691, 9.772], [5.985, 1.169, 3.253], [7.92, 8.815, 7.148], [4.481, 1.509, 9.705], [9.092, 9.472, 0.645], [8.266, 0.251, 2.333], [1.116, 3.502, 2.927], [3.928, 2.722, 4.266], [5.103, 4.198, 6.697], [10.493, 8.636, 2.787]]}}, "structure_relaxed_by_dft": {"cubic_cell_side_angstrom": 10.862, "positions_angstrom": {"Al": [[9.801, 10.143, 2.084], [6.725, 1.09, 6.627], [8.58, 3.578, 5.324], [0.917, 2.981, 6.208], [2.202, 3.197, 1.579], [10.669, 5.553, 6.411], [3.627, 8.63, 9.128], [4.809, 2.355, 2.798], [10.266, 2.788, 0.321], [7.819, 1.11, 0.719], [10.355, 7.923, 4.569], [7.382, 9.086, 0.484], [1.111, 5.084, 3.758], [4.073, 10.216, 6.675], [3.498, 4.56, 7.288], [5.646, 0.243, 9.384], [3.649, 1.895, 5.727], [8.641, 9.722, 5.826], [7.907, 6.611, 5.258], [0.839, 8.668, 10.258], [3.307, 8.95, 1.146], [10.429, 6.988, 1.931], [7.629, 1.088, 3.747], [10.612, 2.185, 3.311], [2.13, 7.358, 6.599], [2.691, 6.141, 1.645], [5.515, 7.176, 0.156], [6.691, 4.284, 7.299]], "La": [[5.848, 7.682, 7.273], [0.686, 10.797, 6.943], [5.099, 3.684, 10.519], [4.686, 5.149, 4.435], [1.346, 5.49, 9.748], [9.069, 2.395, 8.395], [8.955, 9.669, 9.022], [5.961, 9.102, 3.692], [7.759, 4.489, 2.076], [2.402, 0.747, 10.41], [8.449, 6.037, 9.788], [1.708, 10.031, 3.714]], "O": [[6.371, 5.643, 0.263], [6.152, 6.902, 4.771], [9.297, 1.38, 10.585], [0.517, 1.838, 4.938], [9.674, 3.008, 1.924], [2.897, 4.621, 0.826], [1.588, 9.447, 0.903], [2.689, 3.106, 6.593], [3.292, 4.527, 8.987], [3.905, 7.258, 1.117], [7.276, 8.092, 9.898], [8.311, 8.323, 4.499], [4.857, 9.897, 8.292], [3.933, 9.73, 10.571], [9.285, 0.208, 7.152], [2.204, 7.738, 9.703], [10.007, 4.094, 10.003], [9.743, 4.022, 6.594], [0.657, 10.172, 9.274], [4.936, 9.146, 5.647], [7.974, 4.951, 4.452], [2.852, 8.841, 7.398], [7.377, 2.798, 6.401], [8.848, 2.308, 4.151], [1.142, 2.554, 0.318], [10.315, 9.67, 5.223], [2.783, 0.283, 5.768], [6.222, 8.281, 1.448], [6.954, 2.592, 0.78], [0.074, 0.549, 2.572], [6.996, 0.802, 8.334], [3.679, 9.521, 2.753], [9.019, 6.297, 1.194], [0.5, 2.133, 7.727], [2.665, 5.793, 3.347], [9.65, 6.786, 5.82], [5.441, 4.003, 2.528], [1.319, 7.979, 5.147], [0.947, 4.627, 5.42], [7.395, 5.862, 6.946], [10.666, 6.23, 3.511], [7.125, 3.974, 8.932], [4.996, 1.024, 6.459], [7.441, 0.116, 5.241], [3.436, 6.163, 6.468], [0.949, 6.284, 7.508], [4.818, 7.334, 9.373], [1.078, 6.612, 1.108], [3.524, 2.034, 1.582], [6.821, 10.699, 10.759], [10.305, 7.676, 9.754], [5.987, 1.169, 3.254], [7.885, 8.792, 7.132], [4.469, 1.501, 9.693], [9.092, 9.448, 0.652], [8.262, 0.243, 2.331], [1.112, 3.505, 2.926], [3.92, 2.719, 4.257], [5.099, 4.19, 6.688], [10.486, 8.627, 2.785]]}}, "run_times": ["melt and quench on the learned potential PET-MAD-S 1.6 (with VASP's single points, to correct its pressure), 6 runs (100 atoms): 5,394 to 8,168 s each on 4 vCPUs (AMD EPYC).", "r²SCAN+rVV10 relaxation in VASP, 6 runs (100 atoms): 460 to 786 s each on 16 vCPUs (AMD EPYC).", "r²SCAN response to a field in VASP, 4 runs (100 atoms): 2,182 to 2,895 s each on 16 vCPUs (AMD EPYC).", "r²SCAN+rVV10 force constants in VASP, 4 runs (100 atoms): 723 to 911 s each on 16 vCPUs (AMD EPYC).", "r²SCAN+rVV10 elastic constants in VASP, 5 runs (100 atoms): 941 to 4,863 s each on 16 vCPUs (AMD EPYC, Intel Xeon).", "HSE06 levels in VASP, 4 runs (100 atoms): 253 to 362 s each on 16 vCPUs (AMD EPYC).", "r²SCAN optical spectrum in VASP, 4 runs (100 atoms): 766 to 874 s each on 16 vCPUs (AMD EPYC, Intel Xeon).", "r²SCAN+rVV10 elastic constants in VASP, with no result: 1,528 s on 16 vCPUs (AMD EPYC)."]}